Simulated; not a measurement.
{"formula": "BaRuO3", "space_group": "R-3m", "property": "magnetic ground state among collinear orders", "method": {"name": "r²SCAN", "program": "dft", "known_error": "On oxides and halides that come out as metals without a U in our tests, it told rightly whether a magnet has a net moment or is an antiferromagnet in 25 of 44, and gave moments to 32 of 38 that have no magnetic order. Its competing phases and elements may have used one too. Put on one zero, their energies agreed within 0.13 meV per atom in nine of ten, but about one magnetic run in fifty ended in another state."}, "notes": ["The moments are spins alone, and a site's is that within a sphere whose radius is about 0.4 of its atom's shortest bond. That holds only a third to three quarters of a 4d or 5d ion's spin.", "A label such as Ru1 counts that element's sites, in the structure's order.", "Without a U, r²SCAN can turn an insulating oxide or halide with moments into a metal.", "r²SCAN can give a metal moments that are too large, or that the real one lacks, and can choose the wrong order."], "caution": "Some of these results are doubtful; see the notes after them.", "values": {"magnetic_order": "ferrimagnetic", "kind_of_order_is_decided_in_this_method": false, "net_moment_μB_per_formula_unit": 0.67, "magnetisation_T": 0.11, "site_moments_μB": {"Ru1": -0.67, "Ru2": 0.87, "O1": 0.21, "O2": [0.02, -0.07]}, "spin_polarisation_at_fermi_level_percent": -93, "whole_band_gap_of_the_insulating_spin_eV": 0.31, "list_of_orders": [{"order": "the ground state's order (spins opposed in all of the Ru1–Ru2 pairs at 2.52 Å, none of the Ru2–Ru2 pairs at 3.94 Å and none at 3.98 Å)", "energy_meV_per_magnetic_atom": -28}, {"order": "spins opposed in half of the Ru1–Ru2 pairs at 2.52 Å, all of the Ru2–Ru2 pairs at 3.94 Å and all at 3.98 Å", "energy_meV_per_magnetic_atom": -2.5}, {"order": "parallel spins", "energy_meV_per_magnetic_atom": 0}]}, "measured": ["Measurements find no magnetic order, from the magnetic susceptibility (quoted by Ying et al., arXiv:1110.3829, 2011).", "Measured on BaRuO3 (3C cubic perovskite, Pm-3m): saturation moment per atom 0.16 μB."], "structure": {"cell": {"a": 5.771, "c": 21.549}, "sites": [["Ba", "3a", 0, 0, 0], ["Ba", "6c", 0, 0, 0.218], ["Ru", "3b", 0, 0, 0.5], ["Ru", "6c", 0, 0, 0.3832], ["O", "9e", 0.5, 0, 0], ["O", "18h", 0.1563, 0.8437, 0.5584]], "relaxed_in": "r²SCAN", "starting_structure": "a calculated one from the Materials Project"}, "ground_state": {"method": "r²SCAN", "program": "dft", "energy_above_hull_meV_per_atom": 0}, "notes_on_the_results": {"notes": ["By their coarse meshes of k-points, the list's energies can be several meV off.", "The polarisation is averaged over about 0.1 eV, and is negative since it favours the minority spin.", "The magnetic order is undecided, since the states that were compared may fill their orbitals differently. The values are for the one that ends lowest. Spins are opposed in all of the Ru1–Ru2 pairs at 2.52 Å. The pairs that O bridges at over 140° are Ru–O–Ru at 3.97 Å (180°), all parallel.", "This is the lowest state found from 22 collinear starts. The list's distances and energies, per Ru, are from rougher runs with fewer k-points, on one structure close to the final one. With the two compared states relaxed and with the full k-points, this state lies 22 meV per Ru below parallel spins. The list leaves out further states, from +9.1 up.", "Parallel spins weren't found with it split alike, so the difference between the two isn't a coupling of spins alone.", "A distortion to a lower symmetry strains the crystal by up to 0.5% and shifts atoms by up to 0.03 Å, which is averaged out in the structure that is given. Before that averaging, Ru1 has 6 O (2 at 1.97 and 4 at 2.02 Å).", "It is a half-metal, with its gap in the majority spin. The polarisation's average reaches an edge of that gap, so the polarisation isn't a half-metal's 100% in the other spin, and the crystal may only be near one.", "The ground state leaves out spin–orbit coupling, which is strong on Ru, and can change or remove the moments, and with them the order and any gap."]}}